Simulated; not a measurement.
{"formula": "Sr3YMg4", "space_group": "P4/mmm", "property": "orbital make-up of the electronic states", "method": {"name": "r²SCAN, with Löwdin's projections of the states", "program": "our DFT code", "known_error": "In our tests on 61 crystals, our DFT code and VASP agreed within 0.05 eV on a centre and 1 point on a share nine times in ten, but another choice of orbitals often changes a share by 10 to 60% of itself, and typically moves a centre by 0.1 eV, or by 0.3 for an early metal's d and 0.7 for a metal's p."}, "notes": ["Our DFT code projects the states on free atoms' orbitals, made orthogonal by Löwdin's method, and our own script averages over energy, so counts and shares are approximate.", "A shell's centre is the mean energy of the middle 80% of its filled states, over all its element's atoms, and its marks are the means around their 10% and 90% points. Its count includes its share of the bonds, so a formally empty shell has one too.", "Energies are from the Fermi level, and states are counted down to −17 eV. A shell may have gaps between its marks, so its centre is a mean and needn't be a level. Weight in a distant band can pull a mark far out, and the centre too.", "Densities of states are of both spins, and are converged to about 5%, except beside narrow peaks and in dips. Those at the Fermi level are averaged over about 0.1 eV, so beside a steep edge they take in its tail.", "The rest of the states lies in shells that aren't named, such as most elements' outer s, or in no orbital, as between the atoms. Most metals' empty p shells aren't projected on, so their neighbours' counts and shares take in part of that weight.", "The empty d shell of Sr is projected on for the shares, and not for the counts.", "The d shells of Sr and Y are wide enough to take in part of the neighbours' states, so their weight in the filled states and at the Fermi level can be too high."], "caution": "The crystal's structure or ground state is in some doubt; see the notes after the results.", "structure": {"cell": {"a": 4.054, "c": 16.708}, "sites": [["Sr", "1a", 0, 0, 0], ["Sr", "2g", 0, 0, 0.2632], ["Y", "1b", 0, 0, 0.5], ["Mg", "2h", 0.5, 0.5, 0.1298], ["Mg", "2h", 0.5, 0.5, 0.3978]], "relaxed_in": "r²SCAN", "starting_structure": "a calculated one from the Alexandria database"}, "values": {"filled_shells": {"Y 4d": {"electrons_per_atom": 2.6, "centre_eV": -1.01, "lower_mark_eV": -2.6, "upper_mark_eV": -0.2}}, "states_at_the_fermi_level_per_eV_per_atom": 0.83, "mean_states_per_eV_per_atom_in_ranges_from_the_fermi_level": {"−1.5 to 0 eV": 0.68, "−0.3 to 0 eV": 0.83, "0 to 0.3 eV": 0.84, "0 to 1.5 eV": 0.7}, "shares_at_the_fermi_level_percent": {"Sr 4d": 44, "Y 4d": 18, "the rest": 38}, "states_at_the_fermi_level_per_eV_per_atom_of_its_element": {"Sr 4d": 0.97, "Y 4d": 1.17}}, "ground_state": {"method": "r²SCAN", "program": "our DFT code", "energy_above_hull_meV_per_atom": 41, "magnetic_order": "ferromagnetic", "kind_of_order_is_decided_in_this_method": false}, "notes_on_the_results": {"notes": ["Within 1.5 eV of the Fermi level the density of states, per eV and atom and averaged over about 0.1 eV, is highest (1.08) at −0.45 eV. Within 1.5 eV of the Fermi level it is lowest (0.35) at the lower end of that range.", "The remaining notes are on the crystal's structure and ground state.", "The magnetic order is undecided, since a rougher run with opposed spins, which are slight within the atomic spheres, ended near or below parallel spins and wasn't followed up. DFT often gives a metal weak moments that the real one lacks, so this one's may not be real."]}, "run_times": {"this_property": ["Our DFT code, r²SCAN single point with density of states, 4 runs (8 atoms, 1,024-point k-mesh for the density of states, spin-polarised): from 25 s (243 k-points) to 64 s (676 k-points) on 16 vCPUs, summing to 2.8 min.", "Of these, the runs added for the analysis of the shells (methods run: r²SCAN) used 26 vCPU-minutes.", "Of these, the runs added for the analysis of the Fermi level (methods run: r²SCAN) used 19 vCPU-minutes.", "A calculation may also rest on runs that weren't added for it."]}}